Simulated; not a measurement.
{"formula": "Cs3K2PuF9", "space_group": "P-3m1", "property": "effective masses", "method": {"name": "r²SCAN without spin–orbit coupling or phonons, as the bare bands' conductivity masses, averaged over each edge's carriers at 300 K", "program": "The DFT code and BoltzTraP2 26.3.1"}, "notes": ["A carrier's mass is the harmonic mean over directions.", "The distance to the next band is the least at one k-point, among the states within 0.1 eV of the edge.", "A density-of-states mass is that of one band with both spins which would hold as many carriers.", "The moments are held in their order, which a real crystal may have lost at 300 K. Another order, even of nearly the same energy, can halve or double a heavy mass.", "Values are capped at 50 mₑ. A heavier mass is only rough, and the interpolation's noise can make it far too light.", "In reality an actinide's 5f bands are much changed by spin–orbit coupling and by correlation, which are left out, so the figures for any edge that is made of them are only a rough guide.", "The remaining notes are on the crystal's structure and ground state.", "A partly filled 5f shell has several states in r²SCAN, and a calculation can end in one that is up to 0.1 eV per atom above the lowest, with another gap and another ranking of the magnetic orders.", "r²SCAN puts the filled 5f levels of plutonium too high and the empty ones too low, so the real gap may be much wider than r²SCAN's, as it was by 1.5 to 2 eV in our tests of three dioxides.", "r²SCAN can choose the wrong magnetic order, or give one to a crystal that really has none."], "caution": "Some of these results are doubtful; see the notes after them.", "values": {"electron_mass_mₑ": "over 50", "electron_masses_by_direction_mₑ": {"in the ab plane": "over 50", "along c": "over 50"}, "electron_density_of_states_mass_mₑ": 21, "effective_density_of_conduction_states_at_300_K_per_cm3": 2.4e+21, "conduction_bottom_at": "A", "distance_to_the_next_conduction_band_of_its_spin_eV": 0.65, "distance_to_the_conduction_bottom_of_the_other_spin_eV": 0.95, "hole_mass_mₑ": "over 50", "hole_masses_by_direction_mₑ": {"in the ab plane": "over 50", "along c": "over 50"}, "hole_density_of_states_mass_mₑ": 22, "effective_density_of_valence_states_at_300_K_per_cm3": 2.6e+21, "valence_top_at": "L", "distance_to_the_next_valence_band_of_its_spin_eV": 0.25, "distance_to_the_valence_top_of_the_other_spin_eV": 0.82}, "structure": {"cell": {"a": 6.782, "c": 8.641}, "sites": [["Cs", "1a", 0, 0, 0], ["Cs", "2d", "1/3", "2/3", 0.242], ["K", "2d", "1/3", "2/3", 0.8171], ["Pu", "1b", 0, 0, 0.5], ["F", "3e", 0.5, 0, 0], ["F", "6i", 0.1444, 0.8556, 0.6541]], "relaxed_in": "r²SCAN", "starting_structure": "a calculated one from the Alexandria database"}, "ground_state": {"method": "r²SCAN", "program": "dft", "energy_above_hull_meV_per_atom": 37, "magnetic_order": "ferromagnetic", "kind_of_order_is_decided_in_this_method": false}, "notes_on_the_results": {"notes": ["The conduction band comes within 0.02 eV of its bottom at L too.", "Electrons, whose edge lies at A: 12000 mₑ in the ab plane and 1600 along c, with a harmonic mean of 3700. Their band comes within 0.02 eV of that edge at L, where the gap counts as direct. Their density-of-states mass, that of one band with both spins which would hold as many carriers as all their valleys do, is 20.8 mₑ. At the edge's own wavevector, the next band of its spin lies 0.67 eV higher. Among the states within 0.1 eV of the edge, that vertical distance falls to about 0.65 eV. The other spin's edge lies about 0.95 eV higher.", "Holes, whose edge lies at L: 1700 mₑ in the ab plane and 1800 along c, with a harmonic mean of 1700. Their density-of-states mass, that of one band with both spins which would hold as many carriers as all their valleys do, is 22.2 mₑ. At the edge's own wavevector, the next band of its spin lies 0.26 eV lower. Among the states within 0.1 eV of the edge, that vertical distance falls to about 0.25 eV. The other spin's edge lies about 0.82 eV lower.", "HSE06 puts the valence top at A, so the holes' masses may differ from these.", "The gap of these bands, 1.47 eV, is well under HSE06's, 3.98, so their edges may be other states than the real ones, or have other shapes.", "The remaining notes are on the crystal's structure and ground state.", "The ground state's moments on plutonium are the spins alone, without the orbital moments that spin–orbit coupling brings. The real moments on plutonium, and their order, may be quite different, or they may vanish.", "The magnetic order is undecided, since the lowest states are too close to rank with confidence."], "on_the_method": {"known_error": "We have no test on magnets or on bands as narrow as its electrons' and holes', whose masses depend strongly on the functional, and whose real carriers often hop as small polarons."}}, "run_times": {"this_property": ["r²SCAN single point with band energies, 4 runs (15 atoms, 144 k-points, spin-polarised): from 16 s (bands at 40 k-points) to 1.8 min (bands at 320 k-points) on 16 vCPUs, summing to 4.3 min.", "BoltzTraP2, band interpolation and Boltzmann transport (15 atoms, 4 bands, 24 irreducible k-points): 2 s on 4 vCPUs (AMD EPYC).", "Together these used 69 vCPU-minutes."]}}